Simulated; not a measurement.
{"formula": "Cu2ZnO4", "space_group": "R3m", "property": "altermagnetism and spin splitting", "method": {"name": "r²SCAN", "program": "dft", "known_error": "Its classing of a given order agreed with a second analysis for all 137 antiferromagnets in our tests, so it is as sure as the calculated order and structure."}, "notes": ["These values belong to the calculated collinear order, which may well not be the real one, and another order would have others.", "The remaining notes are on the crystal's structure and ground state.", "Without a U, r²SCAN can turn an insulating oxide or halide with moments into a metal.", "r²SCAN can give a metal moments that are too large, or that the real one lacks, and can choose the wrong order."], "structure": {"cell": {"a": 5.829, "c": 14.469}, "sites": [["Cu", "3a", 0, 0, 0], ["Cu", "9b", 0.1672, 0.8328, 0.2093], ["Zn", "3a", 0, 0, 0.3772], ["Zn", "3a", 0, 0, 0.7535], ["O", "3a", 0, 0, 0.136], ["O", "3a", 0, 0, 0.6165], ["O", "9b", 0.1544, 0.8456, 0.4664], ["O", "9b", 0.1773, 0.8227, 0.9539]], "relaxed_in": "r²SCAN", "starting_structure": "a calculated one from the Materials Project"}, "values": {"is_altermagnet": false, "largest_spin_moment_within_a_sphere_μB": 0.93}, "ground_state": {"method": "r²SCAN", "program": "dft", "energy_above_hull_meV_per_atom": 85, "magnetic_order": "antiferromagnetic"}, "notes_on_the_results": {"notes": ["In the calculated order, spins are parallel out to 3.42 Å, and opposed in all of the Cu1–Cu2 pairs at 3.47 Å. An element's sites are numbered as they come in the structure. The real crystal's pattern can be another.", "It isn't an altermagnet, since a translation takes one spin's atoms to the other's, which makes the two spins' bands the same at every k-point. None of the orders that were searched is one.", "The remaining notes are on the crystal's structure and ground state.", "The crystal lies 85 meV per atom above another structure of this formula, one from the Materials Project in space group Fd-3m."]}}